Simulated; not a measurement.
{"formula": "Li3HoSb2", "space_group": "P-3m1", "property": "point defect", "of": {"defect": "interstitial Ho"}, "method": {"name": "HSE06 supercell at one k-point, with the atoms held where r²SCAN left them after a search in PBEsol, and corrected for its size, with the 4f electrons of Ho held in the core, as many as Ho³⁺ has", "program": "VASP 6.6.1, with our DFT code for the band gap and the permittivities, and pydefect 0.10.1 for the correction", "known_error": "This sort of defect wasn't checked systematically, but donors' levels deeper than 0.1 eV were 0.3 eV from measured ones on average, and anion vacancies' 0.5 eV; any level at which the 4f shell of Ho gains or loses an electron is missing, and so is any charge that needs one; those tests had no host whose gap r²SCAN closes."}, "notes": ["Charges from +3 to −1 were calculated, in a supercell of 54 atoms whose images lie 10.6 Å apart. There, at one mean-value k-point, away from Γ, VASP relaxed 14 defect structures with PBEsol, and then, with r²SCAN, the best at each charge that the defect held. A relaxation stops, often at its first step in the second functional, once it is predicted to gain under 4 meV more in the first or 8 meV in the second, and that gain is counted. One that runs out of steps may have up to 50 meV left. The size correction (after Kumagai and Oba) uses a static permittivity of 24 to 27 by axis, from our DFT code's perturbation theory with r²SCAN. That functional gives this crystal next to no gap, so the permittivity is a rough one, from a coarse k-mesh that avoids the points of high symmetry.", "The remaining notes are on the crystal's structure and ground state.", "Ho is calculated as trivalent, with its 4f electrons held in the core, so their moment and levels are left out. Its PAW file is pslibrary's, regenerated with an added f projector that was set by agreement with VASP.", "The ground state's values with spin–orbit coupling are our DFT code's without it, plus the changes that VASP finds in r²SCAN, since our DFT code can't add it with our PAW files that hold 4f electrons in the core."], "caution": "Some of these results are doubtful; see the notes after them.", "values": {"host_band_gap_eV": 0.14, "stable_charges": null, "transition_levels": [{"charges": "+2/+1", "above_valence_band_eV": null, "below_conduction_band_eV": null}, {"charges": "+1/0", "above_valence_band_eV": null, "below_conduction_band_eV": null}]}, "structure": {"cell": {"a": 4.519, "c": 7.15}, "sites": [["Li", "1a", 0, 0, 0], ["Li", "2d", "1/3", "2/3", 0.1478], ["Ho", "1b", 0, 0, 0.5], ["Sb", "2d", "1/3", "2/3", 0.7469]], "relaxed_in": "r²SCAN", "starting_structure": "a calculated one from the Materials Project"}, "ground_state": {"method": "r²SCAN", "program": "our DFT code", "energy_above_hull_meV_per_atom": 0, "magnetic_order_without_4f_moments": "none"}, "notes_on_the_results": {"notes": ["VASP then ran HSE06 on two of the defect's structures and on the perfect cell, with the atoms held. Those are the states that were stable in r²SCAN or might become so, and the hybrid hasn't tested any other charge. The valence-band top is the perfect cell's highest level, moved by r²SCAN's step from its k-point to the true top, and the gap of 0.1 eV is HSE06's by our DFT code. Spin–orbit coupling is left out, and may narrow that gap by up to a few tenths of an eV. The 4f electrons of Ho are held in the core, so any band edge, level or trapping that they would bring is left out.", "As the Fermi level rises through the gap, the defect's charge seems to go from +2 to +1, then 0. (+2/+1) isn't settled: at a charge of +1, a further electron may well be held like the one before it, but this method can't show by how much. (+1/0) isn't settled: at a charge of +1, a further electron may well be held like the one before it, but this method can't show by how much. It isn't known whether the defect can turn negative.", "Counting from the valence-band top, the study from r²SCAN's energies, in the same gap, has (+3/+2) shallow, about 0.062 eV from the conduction-band bottom by a hydrogen-like model; (+2/+1) shallow, about 0.028 eV from the conduction-band bottom by a hydrogen-like model; (+1/0) shallow, under 0.01 eV from the conduction-band bottom by a hydrogen-like model.", "At a charge of +2, with one unpaired electron and 56% of the atoms' spin on five Ho, it has 6 Li at 2.96 to 2.99 Å, 6 Sb at 3.13 to 3.25 Å and 2 Ho at 3.68 Å, and one Li atom has moved 3.8 Å away from it.", "Each charge's spin was chosen at a k-point that splits degenerate levels, and in PBEsol unless another came close there, so a higher one may be the true one. Only its likeliest places were calculated, so a lower one may have been missed. At a charge of +2 it has pushed one Li so far that it may have taken that atom's site, and left that atom as the interstitial. The two may then cost less apart. Only the nearest neighbours are listed, so longer bonds may be left out.", "In r²SCAN the crystal's bands meet or nearly do, so its step to the valence-band top is rough.", "The remaining notes are on the crystal's structure and ground state.", "The ground state's bands, in r²SCAN, touch or overlap only slightly, and that functional can close a real gap."]}, "run_times": {"this_property": ["Our DFT code, r²SCAN single point, 2 runs (6 atoms): 8 s (100 k-points) and 14 s (384 k-points) on 4 vCPUs (Intel Xeon).", "Our DFT code, HSE06 single point with band energies (6 atoms, 144 k-points, bands at 3 k-points): 39 s on 16 vCPUs (Intel Xeon).", "Our DFT code, r²SCAN single point with band energies (6 atoms, 196 k-points, bands at 4 k-points): 10 s on 4 vCPUs (Intel Xeon).", "Our DFT code, r²SCAN DFPT permittivity and Born charges with their ground state (6 atoms, 75 k-points): 3.1 min on 4 vCPUs (Intel Xeon).", "Our DFT code, r²SCAN DFPT Γ-point phonons with their ground state (6 atoms, 75 k-points): 7.6 min on 4 vCPUs (Intel Xeon).", "pydefect, finite-size charge corrections, 19 runs: 2 s each on 4 vCPUs, summing to 38 s.", "Its runs, timed or not, include those on the perfect crystal, and the semilocal search for the defect's structures."]}}